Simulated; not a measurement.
{"formula": "Na2Pa2ZrSe6", "space_group": "C2/m", "property": "electric field gradients and quadrupole couplings", "method": {"name": "r²SCAN+rVV10", "program": "dft", "known_error": "In our tests on 74 crystals, none a known magnet or with a U, 83 quadrupole couplings lay typically 10% from the measured ones, but small ones can be far off, and in four salts with nearly degenerate d orbitals Fe's Mössbauer splittings were mostly 1.6 to 3 times too large."}, "notes": ["The gradients are for atoms at rest. Vzz is the tensor's principal value of largest size. A coupling is the size of eQVzz/h, for the isotope's tabulated quadrupole moment Q (Stone, IAEA, INDC(NDS)-0833, 2021). A site's number counts its element's sites in the structure's order.", "Spin–orbit coupling is left out, which can move the gradients at and beside Pa. In our tests it moved some heavy elements' by next to nothing, and Bi's in Bi₂Se₃ by over half.", "The gradients are those of the magnetic state, whose order, uneven filling of the orbitals or slight distortion can give a site a gradient or an asymmetry that the structure's symmetry forbids. Where it makes a site's atoms differ, the largest is given. An NQR line leaves out the hyperfine field of that order, which would split it.", "The remaining notes are on the crystal's structure and ground state.", "Few compounds of Pa have been made, so a missing competing phase is likelier than usual.", "A partly filled 5f shell has several states in r²SCAN, and a calculation can end in one that is up to 0.1 eV per atom above the lowest, with another gap and another ranking of the magnetic orders.", "r²SCAN puts the filled 5f levels of protactinium too high and the empty ones too low, which can close a gap.", "r²SCAN+rVV10 can give a metal moments that are too large, or that the real one lacks, and can choose the wrong order."], "caution": "Some of these results are doubtful; see the notes after them.", "structure": {"cell": {"a": 6.964, "b": 11.827, "c": 7.415, "beta": 107.63}, "sites": [["Na", "4g", 0, 0.171, 0], ["Pa", "4h", 0, 0.3399, 0.5], ["Zr", "2c", 0, 0, 0.5], ["Se", "4i", 0.2381, 0, 0.2588], ["Se", "8j", 0.238, 0.1625, 0.7313]], "relaxed_in": "r²SCAN+rVV10", "starting_structure": "a calculated one from the Alexandria database"}, "values": {"sites": {"Na": {"Vzz_1e21_V_per_m2": -0.16, "asymmetry": 0.01, "Vzz_axis": "at 55° to its shortest bond (to Se)", "isotope": "23Na", "quadrupole_coupling_size_MHz": 0.393, "highest_NQR_line_MHz": 0.197}, "Pa": {"Vzz_1e21_V_per_m2": null}, "Zr": {"Vzz_1e21_V_per_m2": 2.35, "asymmetry": 0.74, "isotope": "91Zr", "quadrupole_coupling_size_MHz": 10.0, "highest_NQR_line_MHz": 2.77}, "Se1": {"Vzz_1e21_V_per_m2": 5.86, "asymmetry": 0.01}, "Se2": {"Vzz_1e21_V_per_m2": 4.8, "asymmetry": 0.17}}}, "ground_state": {"method": "r²SCAN+rVV10", "program": "dft", "energy_above_hull_meV_per_atom": 68, "magnetic_order": "antiferromagnetic", "kind_of_order_is_decided_in_this_method": false}, "notes_on_the_results": {"notes": ["In 10²¹ V/m², Vzz comes out as +7.26 (asymmetry 0.14) at Pa. That isn't given as a value, since the f shell may be partly filled, and this calculation can't be relied on for which of its orbitals are filled.", "At Zr, Se1 and Se2, a coarser mesh of k-points may change the gradient by up to a quarter, or by 0.04 × 10²¹ V/m² where it is small.", "The remaining notes are on the crystal's structure and ground state.", "The ground state's moments on protactinium are the spins alone, without the orbital moments that spin–orbit coupling brings. The real moments on protactinium, and their order, may be quite different, or they may vanish.", "The magnetic order is undecided, since the lowest states are too close to rank with confidence."]}, "run_times": {"this_property": ["r²SCAN+rVV10 single point with electric field gradients, 2 runs (22 atoms, spin-polarised): 2.6 min (168 k-points) and 4.3 min (324 k-points) on 16 vCPUs (Intel Xeon)."]}}